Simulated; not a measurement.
{"formula": "Na2CeCu2S4", "space_group": "C2/m", "property": "relaxed structure and formation energy", "method": {"name": "r²SCAN", "program": "dft", "known_error": "On compounds other than oxides and halides in our tests, it missed measured formation enthalpies by 0.06 eV per atom and volumes by 1.6% on average. Its competing phases and elements may have used any of our builds. Put on one zero, their energies agreed within 0.13 meV per atom in nine of ten, but about one magnetic run in fifty ended in another state."}, "notes": ["A learned potential took the relaxation's first steps, and DFT finished it. No distortion of lower symmetry was looked for, except any that an order of spins or orbitals brings, so the crystal may be unstable against one.", "The hull is built from a list of measured and predicted phases of these elements, in the same method. Most of those were relaxed by a learned potential and then loosely by DFT, which in a few left the potential's cell as it was.", "In our tests the cohesive energies of 22 transition metals missed by 0.4 eV per atom on average, and a compound carries its elements' errors in proportion.", "A label such as S1 counts that element's sites, in the structure's order.", "The formation energy is relative to bcc Na, fcc Ce, fcc Cu and orthorhombic S₈.", "Our list of phases has no other structure of this formula, so none was compared.", "r²SCAN leaves the 4f electron of trivalent Ce at the Fermi level, which can make an insulator a metal. A partly filled 4f shell has several states in r²SCAN, and a calculation can end in one that is up to 0.1 eV per atom above the lowest.", "r²SCAN puts Cu's and Ag's filled d levels too high, so such a compound's gap is typically 0.6 to 1.1 eV too narrow, and can close."], "caution": "Some of these results are doubtful; see the notes after them.", "structure": {"cell": {"a": 14.146, "b": 3.88, "c": 7.261, "beta": 114.24}, "sites": [["Na", "4i", 0.1347, 0, 0.5657], ["Ce", "2a", 0, 0, 0], ["Cu", "4i", 0.318, 0, 0.012], ["S", "4i", 0.2115, 0, 0.1949], ["S", "4i", 0.4862, 0, 0.2536]], "relaxed_in": "r²SCAN", "before_relaxation": {"source": "a calculated one from the Alexandria database", "space_group": "C2/m", "cell": {"a": 14.192, "b": 3.899, "c": 7.249, "beta": 113.52}, "sites": [["Na", "4i", 0.1349, 0, 0.5671], ["Ce", "2a", 0, 0, 0], ["Cu", "4i", 0.3185, 0, 0.0113], ["S", "4i", 0.21, 0, 0.1956], ["S", "4i", 0.4853, 0, 0.2532]]}}, "values": {"formation_energy_eV_per_atom": -1.293, "energy_above_hull_meV_per_atom": 1, "cohesive_energy_eV_per_atom": 4.15, "band_gap_eV": 0.37, "gap_is_direct": false, "least_direct_gap_eV": 0.43, "density_g_per_cm3": 4.03, "volume_Å3_per_atom": 20.19, "magnetic_order": "none", "dimensions_of_bonding": 3, "is_polar": false, "nearest_neighbours_Å": {"Cu–S": 2.3, "Ce–S": 2.73, "Na–S": 2.9}, "neighbours": {"Na": "7 S at 2.90 to 3.29 Å and 1 Cu at 3.21 Å", "Ce": "6 S (2 at 2.73 and 4 at 2.74 Å) and 4 Cu at 3.25 Å [CeS₆ octahedron]", "Cu": "4 S (1 at 2.30 and 3 at 2.38 Å), 2 Cu at 2.69 Å, 1 Na at 3.21 Å and 2 Ce at 3.25 Å [CuS₄ tetrahedron]", "S1": "3 Cu at 2.38 Å, 1 Ce at 2.73 Å and 3 Na (2 at 2.90 and 1 at 3.29 Å)", "S2": "1 Cu at 2.30 Å, 2 Ce at 2.74 Å and 4 Na (2 at 3.07 and 2 at 3.20 Å)"}, "shortest_distances_of_other_pairs_Å": {"Na–Na": 3.53, "Na–Ce": 3.75, "Ce–Ce": 3.88}, "lowest_mixture_of_other_formulas": [{"formula": "NaCeCuS3", "space_group": "Cmcm", "share_of_atoms": 0.444, "formation_energy_eV_per_atom": -1.519, "structure_is_from": "Alexandria"}, {"formula": "Na3Cu4S4", "space_group": "Pbam", "share_of_atoms": 0.407, "formation_energy_eV_per_atom": -0.756, "structure_is_from": "the Materials Project"}, {"formula": "NaCeS2", "space_group": "R-3m", "share_of_atoms": 0.148, "formation_energy_eV_per_atom": -2.094, "structure_is_from": "the Materials Project"}], "energy_above_that_mixture_meV_per_atom": 1}, "notes_on_the_results": {"notes": ["With a gap as narrow as this crystal's, r²SCAN can put the wrong valley lowest, as it does in Ge.", "Through its 7 S, Na shares faces with 3 Na and 1 Ce, edges with 4 Na, 1 Ce and 3 Cu, and corners with 6 Ce and 7 Cu. Through its 6 S, Ce shares faces with 2 Na, edges with 2 Na, 2 Ce and 4 Cu, and corners with 12 Na and 2 Cu. Through its 4 S, Cu shares edges with 3 Na, 2 Ce and 2 Cu, and corners with 7 Na, 1 Ce and 2 Cu (Cu–S–Cu 109°).", "The relaxed crystal is itself among the listed phases, one from Alexandria.", "No moments survive from a start with parallel spins.", "The band gap is indirect, from Γ to the zone-boundary point k = (0.5, 0.5, 0). The least direct gap lies at Γ. Here k is in the reciprocal axes of the conventional cell.", "Its Ce comes out tetravalent, with no moment, which is doubtful in a compound without N, O, F or Cl: in our tests Ce was trivalent in all 30 such compounds that had a gap and a measured structure, though most of their formulas ask for that. So the real crystal, if it exists, may have moments on Ce, and then a narrower gap or none, whatever the method's usual error."]}, "run_times": {"relaxation_and_ground_state": ["The learned potential PET-MAD, first guess at the structure, which DFT may not use (9 atoms): 14 s on 4 vCPUs (AMD EPYC).", "r²SCAN single point, 5 runs (9 atoms): from 14 s (64 k-points, spin-polarised, light settings) to 32 s (288 k-points) on 4 vCPUs (Intel Xeon), summing to 1.8 min.", "r²SCAN relaxation (9 atoms, 108 k-points, 6 steps): 16 s on 16 vCPUs (Intel Xeon).", "r²SCAN single point with band energies (9 atoms, 135 k-points, bands at 205 k-points): 6 s on 16 vCPUs (AMD EPYC).", "r²SCAN single point with band energies (9 atoms, 135 k-points, bands at 28 k-points): 21 s on 4 vCPUs (Intel Xeon).", "Together these used 15 vCPU-minutes."]}}